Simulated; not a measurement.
{"formula": "C8H17N5O2", "space_group": "P-1", "property": "refractive index and optical absorption", "method": {"name": "r²SCAN+rVV10 by independent particles, moved to HSE06's gap, without excitons, local fields, phonons or spin–orbit coupling", "program": "dft", "known_error": "In our tests on three crystals of molecules or rare-gas atoms the refractive index was 6 to 9% too high, partly because their relaxed cells are denser than the measured ones."}, "notes": ["Local fields, which are strong in a molecule or a molecular ion, would lower the index most along its bonds, and can halve the birefringence, though they hardly changed a carbonate's.", "The onsets rest on HSE06's gap, which is too narrow in such crystals, and leave out excitons, which lower a real edge and so take back much of that error, or reverse it. In our two tests, that gap lay 0.3 and 0.4 eV above the measured edge of absorption.", "Coordinates of k are in the reciprocal axes of the conventional cell.", "The remaining notes are on the crystal's structure and ground state.", "In a crystal of molecules, the gap in r²SCAN+rVV10 was typically 35 to 45% narrower than by G₀W₀ in our tests."], "values": {"refractive_index_at_long_wavelengths": 1.65, "electronic_permittivity": 2.73, "refractive_index_at_589_nm": 1.68, "refractive_index_at_589_nm_by_polarisation": {"at 33° from b": 1.52, "at 25° from c": 1.7, "at 41° from a": 1.79}, "birefringence_at_long_wavelengths": 0.241, "birefringence_at_589_nm": 0.268, "abbe_number": 38, "onset_of_direct_absorption_at_1_per_μm_eV": 5.3, "onset_above_band_gap_eV": 0.07, "onset_of_direct_absorption_at_10_per_μm_eV": 5.31, "direct_absorption_at_589_nm_per_μm": 0, "efficiency_of_an_ideal_solar_cell_0.5_μm_thick_by_direct_absorption_percent": 0.0}, "structure": {"cell": {"a": 5.757, "b": 8.879, "c": 10.462, "alpha": 89.27, "beta": 75.91, "gamma": 84.45}, "sites": [["C", "2i", 0.007, 0.328, 0.3866], ["C", "2i", 0.0735, 0.242, 0.4981], ["C", "2i", 0.0812, 0.1405, 0.8447], ["C", "2i", 0.1, 0.3914, 0.1702], ["C", "2i", 0.1139, 0.9912, 0.77], ["C", "2i", 0.1767, 0.8131, 0.0819], ["C", "2i", 0.2563, 0.5162, 0.6962], ["C", "2i", 0.3728, 0.9506, 0.6954], ["H", "2i", 0.0003, 0.9976, 0.6997], ["H", "2i", 0.0546, 0.9001, 0.8382], ["H", "2i", 0.0707, 0.7463, 0.4123], ["H", "2i", 0.1179, 0.1224, 0.4708], ["H", "2i", 0.1456, 0.2302, 0.7764], ["H", "2i", 0.1925, 0.1331, 0.9161], ["H", "2i", 0.1848, 0.7068, 0.0283], ["H", "2i", 0.2352, 0.2826, 0.5173], ["H", "2i", 0.2055, 0.43, 0.9716], ["H", "2i", 0.2439, 0.8987, 0.0095], ["H", "2i", 0.3813, 0.8868, 0.1881], ["H", "2i", 0.3914, 0.8427, 0.6424], ["H", "2i", 0.4064, 0.3117, 0.0376], ["H", "2i", 0.3613, 0.1542, 0.2372], ["H", "2i", 0.4286, 0.0382, 0.6219], ["H", "2i", 0.42, 0.5719, 0.4167], ["H", "2i", 0.4824, 0.6273, 0.2506], ["O", "2i", 0.3355, 0.7875, 0.1676], ["O", "2i", 0.4725, 0.0594, 0.2163], ["N", "2i", 0.1104, 0.5241, 0.8179], ["N", "2i", 0.1659, 0.3137, 0.27], ["N", "2i", 0.2032, 0.5886, 0.5897], ["N", "2i", 0.2544, 0.3824, 0.0521], ["N", "2i", 0.4657, 0.4318, 0.6754]], "relaxed_in": "r²SCAN+rVV10", "starting_structure": "a measured one from the Crystallography Open Database"}, "ground_state": {"method": "r²SCAN+rVV10", "program": "dft", "energy_above_hull_meV_per_atom": 111, "magnetic_order": "none"}, "notes_on_the_results": {"notes": ["Every transition is moved up by 0.94 eV, which makes the least direct gap 5.30 eV, as in HSE06. The band gap in HSE06 is 5.23 eV, and without phonons nothing is absorbed between the two.", "The transition across r²SCAN+rVV10's least direct gap, at a point near k = (0, 0.38, −0.4), is weak: its Kane energy 2|p|²/m is 0.98 eV, as a mean over polarisations. The first transition at that point whose mean Kane energy is 1 eV or more lies 0.72 eV higher. But absorption is strong just above that gap, so the transition across the least direct gap doesn't describe the edge.", "Some polarisation reaches 1 per μm at 5.30 eV, and at 5.51 eV all of them do, a spread of 0.21 eV. The first polarisation lies at 34° from a and the last at 16° from b, 89° apart.", "Up to 12 eV, the mean ε₂, smoothed by 0.1 eV, has peaks of 1.8 at 5.6 eV, 2.8 at 6.2 eV and 2.2 at 7.7 eV.", "The remaining notes are on the crystal's structure and ground state.", "Its volume ends 6% smaller than in the measured structure from which it began. The calculation leaves out thermal and zero-point expansion."]}, "run_times": {"this_property": ["HSE06 single point with band energies (64 atoms, 16 k-points, bands at 6 k-points): 45 s on 32 vCPUs (Intel Xeon).", "r²SCAN+rVV10 single point with independent-particle optics (64 atoms, 32 k-points, 224 bands, k·p interpolation between the k-points): 60 s on 16 vCPUs (Intel Xeon).", "r²SCAN+rVV10 single point with independent-particle optics (64 atoms, 32 k-points, 1 k-point for the optics, 91 empty bands): 37 s on 16 vCPUs (Intel Xeon).", "Together these used 50 vCPU-minutes."]}}